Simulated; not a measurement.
{"formula": "GaHfSbO6", "space_group": "P4_2nm", "property": "second-order optical susceptibility", "method": {"name": "r²SCAN perturbation theory to third order, for the electrons at low frequency with the ions held", "program": "The DFT code, with our own scripts for the figures over directions", "known_error": "In our tests on 17 crystals with gaps over 1.5 eV in r²SCAN, a main entry was typically 15% from the one measured with infrared light and at worst 3 times it, in NaNO₂, and small entries were far rougher."}, "notes": ["The response has local fields but no excitons, and keeps r²SCAN's own gap, which is about 3.2 eV on its k-mesh, though a mesh can miss the band edges.", "d is half of χ⁽²⁾, in Voigt's notation with x, y and z along a, b and c. Symmetry, and Kleinman's at low frequency, gives the entries that aren't listed, and all change sign in the inverted crystal.", "A powder's d is Kurtz and Perry's root mean square over orientations, which ignores phase matching. The largest d is a size, without its sign.", "Miller's ratio is the powder's d over the cube of the mean linear susceptibility.", "The values leave out spin–orbit coupling.", "The remaining notes are on the crystal's structure and ground state.", "The gap in r²SCAN is typically 20 to 30% too narrow, by our tests."], "values": {"powder_d_pm_per_V": 0.32, "largest_d_with_pump_and_harmonic_polarised_alike_pm_per_V": 0.75, "light_polarised_for_that_d": "along c", "d_pm_per_V": {"d33": 0.75, "d31": 0.02}, "refractive_indices_for_light_polarised": {"across c": 2.001, "along c": 2.113}, "miller_ratio_pm_per_V": 0.01}, "structure": {"cell": {"a": 4.693, "c": 9.307}, "sites": [["Ga", "2a", 0, 0, 0], ["Hf", "2a", 0, 0, 0.3317], ["Sb", "2a", 0, 0, 0.6669], ["O", "4c", 0.1878, 0.1878, 0.8328], ["O", "4c", 0.1988, 0.1988, 0.5064], ["O", "4c", 0.2002, 0.2002, 0.1621]], "relaxed_in": "r²SCAN", "starting_structure": "a calculated one from the Alexandria database"}, "ground_state": {"method": "r²SCAN", "program": "dft", "energy_above_hull_meV_per_atom": 35, "magnetic_order": "none"}, "run_times": {"this_property": ["r²SCAN DFPT Raman tensors and χ⁽²⁾ with their ground state (18 atoms, 32 k-points, 108-point k-mesh for the density and further k-points of its own for the field's response): 2.2 min on 16 vCPUs (Intel Xeon)."]}}